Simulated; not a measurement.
{"formula": "Cu12Au3Zn", "space_group": "P4/mmm", "property": "Bader charges", "method": {"name": "r²SCAN, with Bader's analysis of the density", "program": "our DFT code", "known_error": "In our tests on over 100 crystals, our DFT code's and VASP's mean charges of an element differed by 0.01 e in the median, and by about 0.3 e at most, in perchlorates, where our DFT code's match a calculation with all the electrons."}, "notes": ["Sites are numbered by element in the order of the structure's list, and are given only where an element's atoms differ by 0.05 e or more.", "A Bader charge is not an oxidation state: in a salt it's usually smaller, and in an alloy it also counts how the atoms share the space.", "Our own script averages the atoms' charges, and gives any maximum of the density on a bond between two like atoms of a non-metal or metalloid to those atoms.", "Electrons between the atoms, as in an electride, count as an atom's unless the density has a maximum there.", "The values leave out spin–orbit coupling."], "values": {"mean_charges_e": {"Cu": 0.13, "Au": -0.59, "Zn": 0.24}, "charges_of_unlike_sites_e": {"Cu1": 0.2, "Cu2": -0.07, "Cu3": 0.2, "Cu4": 0.19, "Cu5": 0.06}, "mean_basin_volumes_Å3": {"Cu": 11.5, "Au": 18.0, "Zn": 11.8}}, "structure": {"cell": {"a": 3.711, "c": 14.825}, "sites": [["Cu", "1a", 0, 0, 0], ["Cu", "1b", 0, 0, 0.5], ["Cu", "2g", 0, 0, 0.2554], ["Cu", "4i", 0, 0.5, 0.1272], ["Cu", "4i", 0, 0.5, 0.382], ["Au", "1c", 0.5, 0.5, 0], ["Au", "2h", 0.5, 0.5, 0.2539], ["Zn", "1d", 0.5, 0.5, 0.5]], "relaxed_in": "r²SCAN", "starting_structure": "a calculated one from the Alexandria database"}, "ground_state": {"method": "r²SCAN", "program": "our DFT code", "energy_above_hull_meV_per_atom": 8, "magnetic_order": "none"}, "run_times": {"this_property": ["Our DFT code, r²SCAN single point with Bader charges (16 atoms, 1,014 k-points): 63 s on 16 vCPUs (Intel Xeon)."]}}